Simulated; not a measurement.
{"material": "amorphous SiO₂/largely crystalline HfO₂ with an oxide layer of 75% Mo and 25% Ta", "family": "dipole layers between amorphous silica and largely crystalline hafnia", "design": {"dopant": "Ta", "codopant": "Mo", "share": 75}, "added_cations_1e14_per_cm2": {"Mo": 5.44, "Ta": 1.81}, "method": "Learned potentials made this structure. NEP89 quenched the two films, and PET-MAD relaxed them, and then, with every mass set to 25 u, melted the middle of the stack at 5000 K, held it at 3200 K for 4.5 ps, cooled it to 1400 K in 9 ps and then to 100 K, and relaxed it. r²SCAN at 500 eV (PAW, Γ point, dipole correction) then relaxed it for up to 12 steps, towards 0.12 eV/Å. Atoms tagged 0 stayed where the potentials put them, and those tagged 2 moved as one body. The undoped stacks' and crystalline oxides' values were calculated beforehand in the DFT code, with the same PAW files. A threshold shift is the vacuum step of a blank, which is the same stack with a layer of HfO₂, less this stack's.", "check_against_measurements": "This method missed its check: for six elements, differences between mean shifts were 0.32 V off, where 0.25 was allowed and predicting no change gives 0.44. That supports a large change's direction, and not its size. The other quantities are unchecked. No measured shift was compared for Mo.", "limits": "There is no silicon channel, gate metal or fixed charge, and the layer was put at the interface by hand. The potentials have no explicit long-range electrostatics. PET-MAD's energies favour large dipoles more than r²SCAN's do, so it probably exaggerates differences between layers. The slab's free faces can set its gap. The melt's height is fixed by an assumed volume for each oxide, which the added thickness mostly repeats.", "note": "This is one small glass. Its step scatters from glass to glass by 0.6 to 1.2 V, depending on the layer, so only the mean of many is a prediction. A state's shares are as the DFT code divides it among the atoms, and another division would give other shares.", "zero_of_the_shifts": "The blank only adds HfO₂ to HfO₂, which should shift nothing, yet its vacuum step lies 0.26 ± 0.05 V from that of the stack with no layer, for an unknown cause. So the zero of these shifts is unsure by about that much, and those from the blank were mostly more negative than the measured ones.", "threshold_shift_of_all_cells_V": {"mean": -0.42, "standard_error": 0.08, "cells": 127, "mean_from_the_stack_with_no_layer": -0.156}, "r2SCAN": {"vacuum_step_hafnia_less_silica_eV": -0.882, "slab_gap_eV": 2.495, "highest_filled_state_shares": {"O": 0.94, "Si": 0.0, "Hf": 0.05, "Ta": 0.0, "Mo": 0.0}, "lowest_empty_state_shares": {"O": 0.36, "Si": 0.0, "Hf": 0.05, "Ta": 0.0, "Mo": 0.59}, "threshold_shift_V": -0.394, "largest_force_left_eV_per_angstrom": 0.093, "dopants": {"Mo": {"effective_coordination_number": 4.05, "oxygen_bond_angstrom": 1.801, "share_of_its_oxygens_on_Si": 0.07, "share_of_its_oxygens_on_Hf": 0.61}, "Ta": {"effective_coordination_number": 4.54, "oxygen_bond_angstrom": 1.896, "share_of_its_oxygens_on_Si": 0.2, "share_of_its_oxygens_on_Hf": 0.5}}, "Si_O_Si_bridges": 46, "oxygens_on_one_Si": 4, "O_O_bonds": 0}, "structure_from_the_learned_potentials": {"cell_angstrom": [10.5, 10.5, 31.0], "elements": "O O O O O O Si O Si Si Si O O O O O Si Si Si O O O O O O Si Si Si O O O Si O O O O Si O O O O Si O O O O Si Si O O Si Si O O Si O O O O O Si Si Si Si O O O Si O O O Si O O Hf O O Hf Hf Hf O O O Hf O O O O Hf O O O Hf O O Hf O O O O Hf O Hf O O Hf O O O O O O Hf Hf Hf O Hf Hf O O O Hf Hf O Hf O O O Hf O Hf O O O O O O O O Hf Hf O O Hf O O O O O O O Ta O O Mo O O Mo Mo O O Mo Mo O O O O O O O O O Ta O Mo", "tags": "0100011001001011101011011001110111101000011011110111000011000001101010102222111211211221221221212221112212222111221111111222111212112121212222111111111111111111111111111111111", "positions_angstrom": [[2.609, 7.785, 8.519], [10.413, 3.452, 15.257], [5.663, 5.964, 8.736], [4.306, 8.141, 6.57], [8.296, 1.01, 6.407], [5.916, 7.168, 12.267], [8.913, 1.15, 12.201], [8.242, 5.737, 7.73], [5.286, 4.387, 8.669], [8.694, 4.002, 11.492], [10.488, 8.053, 6.684], [6.395, 3.799, 7.66], [3.636, 3.389, 11.819], [2.153, 3.563, 5.95], [5.496, 3.7, 10.12], [1.225, 9.814, 9.696], [2.262, 4.188, 11.964], [8.825, 5.439, 6.244], [1.287, 8.222, 9.338], [3.838, 4.085, 8.007], [4.357, 1.398, 9.996], [2.429, 5.71, 12.472], [0.274, 1.742, 6.24], [7.717, 0.288, 12.848], [4.615, 7.695, 14.644], [6.728, 1.001, 6.737], [0.624, 3.317, 6.484], [4.852, 8.13, 13.06], [7.606, 7.064, 10.047], [9.68, 0.229, 11.103], [6.477, 1.127, 8.365], [5.504, 0.391, 9.425], [9.549, 4.141, 10.114], [6.35, 10.325, 10.681], [5.591, 1.784, 12.223], [6.797, 8.0, 7.754], [0.492, 3.542, 9.635], [1.538, 8.068, 6.166], [9.853, 0.628, 8.435], [2.889, 5.972, 6.495], [6.051, 10.086, 6.313], [2.048, 7.245, 12.166], [0.766, 1.991, 10.063], [4.785, 4.361, 5.59], [1.832, 0.581, 19.51], [1.601, 4.34, 10.487], [4.771, 2.58, 11.058], [0.144, 0.515, 9.827], [9.567, 6.902, 5.946], [8.219, 2.451, 11.496], [6.216, 0.276, 12.24], [7.338, 6.713, 11.609], [9.976, 4.324, 5.915], [4.895, 9.647, 8.635], [7.15, 6.618, 8.548], [6.222, 2.207, 5.753], [3.422, 8.083, 12.292], [1.32, 7.41, 10.728], [7.487, 4.775, 5.481], [0.604, 3.731, 8.039], [3.409, 4.463, 6.473], [5.507, 8.925, 7.316], [6.265, 3.812, 6.039], [10.498, 3.147, 13.669], [8.397, 7.894, 19.349], [0.049, 7.833, 8.336], [0.015, 2.338, 18.519], [2.859, 7.511, 6.935], [7.517, 5.093, 11.664], [9.984, 9.557, 6.335], [8.476, 7.49, 12.496], [9.77, 0.587, 6.828], [8.934, 3.607, 23.505], [1.941, 8.858, 23.512], [7.185, 10.272, 23.99], [3.685, 1.212, 25.519], [5.05, 3.237, 20.225], [0.978, 7.444, 18.728], [1.882, 1.471, 21.46], [5.436, 2.359, 25.093], [7.322, 2.755, 21.435], [7.207, 0.232, 21.958], [3.69, 8.903, 25.47], [7.263, 9.616, 20.135], [8.801, 0.485, 19.9], [1.938, 6.136, 23.702], [7.187, 6.463, 25.514], [0.138, 2.621, 21.304], [7.186, 5.022, 23.989], [1.937, 3.608, 23.508], [9.927, 1.655, 13.359], [5.44, 3.605, 23.506], [3.686, 10.271, 23.993], [7.466, 8.106, 21.577], [8.936, 8.856, 23.508], [5.559, 1.755, 21.643], [0.188, 6.462, 25.516], [5.435, 0.885, 23.704], [7.187, 1.213, 25.515], [2.494, 9.392, 15.275], [0.311, 4.199, 20.009], [0.944, 4.52, 17.75], [8.936, 2.36, 25.09], [3.688, 3.654, 25.464], [3.196, 10.1, 21.492], [1.939, 7.607, 25.094], [1.937, 0.886, 23.704], [0.186, 1.214, 25.517], [3.688, 6.461, 25.515], [4.02, 1.285, 18.188], [9.875, 6.025, 19.369], [4.934, 2.746, 16.031], [0.187, 10.273, 23.993], [3.687, 5.022, 23.988], [9.14, 6.88, 21.19], [7.043, 5.607, 18.57], [3.996, 9.974, 19.345], [6.808, 4.291, 20.109], [10.388, 5.268, 21.73], [8.847, 4.695, 16.97], [3.942, 4.224, 18.151], [5.437, 7.608, 25.09], [1.937, 2.359, 25.092], [0.186, 8.904, 25.468], [5.634, 7.184, 21.517], [3.524, 4.751, 21.879], [5.379, 8.559, 20.05], [8.936, 0.883, 23.702], [2.211, 8.353, 21.524], [5.435, 8.856, 23.505], [8.704, 2.87, 17.737], [7.237, 5.576, 21.638], [5.437, 6.134, 23.7], [0.257, 0.184, 21.963], [7.184, 8.905, 25.465], [2.592, 8.46, 19.502], [7.187, 3.656, 25.466], [2.064, 5.78, 19.756], [0.184, 3.655, 25.463], [0.186, 5.023, 23.99], [8.937, 7.608, 25.093], [8.938, 6.135, 23.702], [0.353, 7.893, 20.815], [8.992, 1.478, 21.56], [7.778, 7.856, 16.678], [2.482, 7.323, 17.103], [5.35, 9.673, 13.035], [9.662, 6.153, 14.772], [5.586, 0.524, 20.081], [3.666, 1.95, 22.124], [8.779, 3.696, 19.572], [9.699, 7.719, 13.92], [9.134, 0.828, 16.983], [9.623, 4.207, 12.798], [8.013, 9.821, 16.507], [1.518, 0.771, 16.802], [5.065, 5.748, 20.129], [3.489, 4.677, 20.159], [0.376, 5.104, 16.193], [10.362, 6.821, 17.07], [9.317, 9.12, 15.066], [4.879, 2.75, 17.708], [0.562, 0.574, 18.149], [2.257, 3.233, 20.152], [6.719, 2.801, 18.183], [6.844, 10.419, 15.48], [7.14, 9.914, 18.052], [3.716, 7.29, 22.006], [0.95, 7.822, 13.234], [1.482, 3.309, 13.07], [1.763, 5.478, 15.315], [4.339, 9.269, 17.372], [8.442, 6.583, 17.886], [0.193, 9.271, 18.2], [3.515, 8.345, 16.086]]}, "structure_after_r2SCAN": {"cell_angstrom": [10.5, 10.5, 31.0], "elements": "O O O O O O Si O Si Si Si O O O O O Si Si Si O O O O O O Si Si Si O O O Si O O O O Si O O O O Si O O O O Si Si O O Si Si O O Si O O O O O Si Si Si Si O O O Si O O O Si O O Hf O O Hf Hf Hf O O O Hf O O O O Hf O O O Hf O O Hf O O O O Hf O Hf O O Hf O O O O O O Hf Hf Hf O Hf Hf O O O Hf Hf O Hf O O O Hf O Hf O O O O O O O O Hf Hf O O Hf O O O O O O O Ta O O Mo O O Mo Mo O O Mo Mo O O O O O O O O O Ta O Mo", "tags": "0100011001001011101011011001110111101000011011110111000011000001101010102222111211211221221221212221112212222111221111111222111212112121212222111111111111111111111111111111111", "positions_angstrom": [[2.609, 7.785, 8.519], [10.511, 3.434, 15.3], [5.663, 5.964, 8.736], [4.306, 8.141, 6.57], [8.296, 1.01, 6.407], [6.026, 7.174, 12.172], [8.985, 1.134, 12.2], [8.242, 5.737, 7.73], [5.286, 4.387, 8.669], [8.757, 3.984, 11.521], [10.488, 8.053, 6.684], [6.395, 3.799, 7.66], [3.69, 3.343, 11.872], [2.153, 3.563, 5.95], [5.498, 3.695, 10.115], [1.258, 9.813, 9.661], [2.33, 4.174, 11.947], [8.825, 5.439, 6.244], [1.29, 8.221, 9.325], [3.838, 4.085, 8.007], [4.379, 1.38, 10.019], [2.519, 5.709, 12.396], [0.274, 1.742, 6.24], [7.788, 0.25, 12.804], [4.787, 7.598, 14.516], [6.728, 1.001, 6.737], [0.624, 3.317, 6.484], [4.957, 8.11, 12.961], [7.684, 7.059, 10.008], [9.758, 0.213, 11.108], [6.477, 1.127, 8.365], [5.519, 0.38, 9.427], [9.657, 4.155, 10.177], [6.392, 10.309, 10.658], [5.675, 1.773, 12.207], [6.797, 8.0, 7.754], [0.563, 3.533, 9.638], [1.538, 8.068, 6.166], [9.853, 0.628, 8.435], [2.889, 5.972, 6.495], [6.051, 10.086, 6.313], [2.158, 7.244, 12.092], [0.816, 1.977, 10.039], [4.785, 4.361, 5.59], [2.295, 0.641, 19.286], [1.725, 4.298, 10.443], [4.814, 2.563, 11.071], [0.179, 0.511, 9.808], [9.567, 6.902, 5.946], [8.3, 2.428, 11.481], [6.285, 0.262, 12.217], [7.449, 6.698, 11.565], [9.976, 4.324, 5.915], [4.895, 9.647, 8.635], [7.15, 6.618, 8.548], [6.222, 2.207, 5.753], [3.545, 8.065, 12.163], [1.345, 7.392, 10.699], [7.487, 4.775, 5.481], [0.604, 3.731, 8.039], [3.409, 4.463, 6.473], [5.507, 8.925, 7.316], [6.265, 3.812, 6.039], [10.539, 3.132, 13.701], [8.847, 8.011, 19.203], [0.049, 7.833, 8.336], [0.422, 2.356, 18.301], [2.859, 7.511, 6.935], [7.576, 5.077, 11.622], [9.984, 9.557, 6.335], [8.605, 7.452, 12.431], [9.77, 0.587, 6.828], [9.37, 3.654, 23.31], [2.378, 8.904, 23.317], [7.621, 10.318, 23.796], [4.121, 1.258, 25.324], [5.504, 3.275, 20.028], [1.361, 7.494, 18.604], [2.322, 1.519, 21.264], [5.872, 2.405, 24.898], [7.783, 2.8, 21.223], [7.648, 0.285, 21.776], [4.126, 8.95, 25.275], [7.669, 9.669, 19.976], [9.23, 0.501, 19.711], [2.374, 6.183, 23.508], [7.624, 6.509, 25.32], [0.558, 2.664, 21.091], [7.622, 5.068, 23.794], [2.373, 3.655, 23.313], [9.975, 1.638, 13.382], [5.876, 3.652, 23.311], [4.122, 10.317, 23.799], [7.864, 8.146, 21.417], [9.372, 8.902, 23.314], [5.995, 1.824, 21.459], [0.624, 6.509, 25.322], [5.871, 0.931, 23.51], [7.623, 1.26, 25.32], [2.625, 9.215, 15.238], [0.717, 4.261, 19.84], [1.255, 4.574, 17.605], [9.372, 2.406, 24.895], [4.124, 3.7, 25.269], [3.604, 10.144, 21.298], [2.375, 7.654, 24.9], [2.373, 0.932, 23.509], [0.622, 1.26, 25.322], [4.125, 6.507, 25.32], [4.514, 1.307, 17.969], [10.256, 6.1, 19.225], [5.281, 2.823, 15.795], [0.623, 10.319, 23.798], [4.123, 5.068, 23.794], [9.551, 6.944, 21.052], [7.413, 5.73, 18.447], [4.417, 10.013, 19.153], [7.251, 4.329, 19.912], [10.815, 5.316, 21.558], [9.167, 4.874, 16.836], [4.349, 4.251, 17.969], [5.874, 7.655, 24.896], [2.373, 2.405, 24.898], [0.622, 8.95, 25.273], [6.046, 7.206, 21.321], [3.947, 4.785, 21.688], [5.79, 8.586, 19.865], [9.373, 0.929, 23.507], [2.644, 8.388, 21.343], [5.871, 8.903, 23.311], [9.166, 2.969, 17.455], [7.656, 5.609, 21.45], [5.874, 6.18, 23.505], [0.693, 0.234, 21.765], [7.62, 8.951, 25.27], [2.992, 8.507, 19.33], [7.623, 3.702, 25.272], [2.459, 5.82, 19.605], [0.62, 3.702, 25.269], [0.623, 5.07, 23.795], [9.374, 7.655, 24.899], [9.374, 6.182, 23.508], [0.77, 7.935, 20.693], [9.434, 1.497, 21.364], [8.084, 7.952, 16.548], [2.863, 7.161, 17.045], [5.419, 9.661, 13.012], [9.894, 6.205, 14.688], [5.978, 0.55, 19.947], [4.099, 1.996, 21.931], [9.206, 3.752, 19.309], [9.86, 7.76, 13.815], [9.491, 0.86, 16.802], [9.6, 4.18, 12.884], [8.306, 9.938, 16.366], [1.917, 0.819, 16.58], [5.457, 5.779, 19.93], [3.902, 4.714, 19.966], [0.638, 5.21, 16.082], [10.74, 6.925, 16.917], [9.52, 9.21, 14.904], [5.305, 2.808, 17.473], [1.001, 0.62, 17.955], [2.68, 3.264, 19.956], [7.159, 2.889, 17.885], [7.117, 10.578, 15.382], [7.44, 9.994, 17.916], [4.147, 7.327, 21.838], [1.115, 7.871, 13.174], [1.487, 3.329, 13.03], [1.978, 5.412, 15.077], [4.633, 9.253, 17.184], [8.793, 6.704, 17.751], [0.646, 9.321, 18.024], [3.77, 8.254, 15.991]]}, "run_times": ["melt and quench of 2 cells with the learned potential PET-MAD, 64 runs (175 atoms): 2,414 to 6,155 s each on 4 vCPUs (AMD EPYC, Intel Xeon).", "r²SCAN relaxation, 128 runs (175 atoms): 132 to 1,248 s each on 16 vCPUs (AMD EPYC, Intel Xeon).", "HSE06 single point, 4 runs (175 atoms): 655 to 1,782 s each on 16 vCPUs (AMD EPYC, Intel Xeon)."]}